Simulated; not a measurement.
{"fragment": "CH3CH2O", "formula": "C2H5O", "covered_by": "chd*, 3 in the cell, or 1.9 a nm²", "abbreviations": {"chd": "1,3-cyclohexadiene, C6H8"}, "face": "Ru(0001)", "about": "Part of a network of reactions for the thermal atomic layer deposition of Ru on itself. The slab was cut from the crystal at rev-vdW-DF2's lattice (a = 2.711, c = 4.276 Å), and is 6.4 Å thick, with its lowest 50% of atoms held. In rev-vdW-DF2's tests of this slab with Cl, CO and an adatom, a finer k-mesh than the energies' moved an energy of adsorption by up to 0.01 eV (0.5%), a wider cell (where the site was the same) by 0.01 eV (0.6%), and more held layers by 0.07 eV (3.3%), where the percentages are of those energies' mean size.", "method": "Plane-wave PAW DFT in our DFT code. rev-vdW-DF2 made the structures and vibrations, from starts that learned potentials proposed, and r²SCAN+rVV10, optB88-vdW and RPBE are single points on those structures. optB88-vdW is close kin to rev-vdW-DF2, so their agreement shows little. RPBE has no dispersion, so it binds large fragments too weakly, to the slab and to each other. A star marks what is adsorbed. Energies are electronic, with no zero-point energy unless they say so. PET-MAD ran with D3 dispersion. The slab is Ru100, with its lowest 50 atoms held, in a cell of 1.59 nm² by 25 Å, with a dipole correction. Its k-mesh is 2×2 shifted for structures and 3×3 shifted for energies, which are extrapolated from a Gaussian smearing of 0.2 eV. Each energy had a search for lower electronic states. rev-vdW-DF2's also tested for a magnet, and the other methods have spin only where it found one. In a bond or a structure the slab's atoms are marked (s) and the layer's (l), and z is from the slab's highest atom under the layer alone. Atoms count as bonded within 1.22 times the sum of their covalent radii plus 0.1 Å, and hollows of different stacking aren't told apart. Wavenumbers are with the slab held still, so by the reduced mass the stretch of a bond to one of its atoms is too low, by up to about half where that atom is much the lighter. The layer is held still too, so the stretch of a heavy atom's bond to one of its light atoms can be several times too low. The layer's copies are spectators, and whatever the equation names is added to them. Every structure has that same count, which stay whole on the slab but are arranged anew, and its energy is taken against the layer alone, as its own search arranged it, which needn't be the lowest way. What is added can squeeze the spectators into the rest of a small cell, which can cost more than on a wide face at this coverage. Only a metal atom that is added, bare or in a complex, may bond to spectators, and not if one of its ligands is their like. Any other bond to one counts as another species, and so as another step. Whether such a layer would form, or last at a process's temperature, isn't tested here.", "the_layer_alone_in_rev-vdW-DF2": {"copies_by_their_bonds": {"C to 1 Ru (×3); C to 2 Ru; H to 1 Ru": 3}}, "known_errors": ["Against 9 binding energies of H, O and small molecules on Ru, Rh and Ir, derived from measurements, the mean absolute error was 0.33 eV (29% of the mean size) in rev-vdW-DF2, 0.49 (43%) in r²SCAN+rVV10, 0.33 (29%) in optB88-vdW and 0.29 (25%) in RPBE. In rev-vdW-DF2, all of them were too strong. RPBE's error is mostly that of NH₃ and two alkanes, which it binds too weakly or not at all. In rev-vdW-DF2, 7 differences between them of over 0.2 eV (0.61 on average) were 25% off, and 100% had the right sign. So rev-vdW-DF2 missed our pass mark (0.2 eV and 25%, with differences under 50% off and 85% right in sign). Trends between faces are barely tested. No measured case had a halogen, a precursor or a large ligand, or was on Mo or a compound.", "That check is of clean faces. Among spectators only two values were checked, water's binding among O on Ru and CO's barrier to burning among O on Rh (with 0.44 of a layer, against the measured 0.5), and the mean absolute error was 0.18 eV (20% of the mean size) in rev-vdW-DF2, 0.33 (37%) in r²SCAN+rVV10, 0.18 (21%) in optB88-vdW and 0.27 (30%) in RPBE. These are too few for a pass.", "A lower arrangement may exist. A fragment that is no step's reactant has seldom had such a start.", "Of 161 random states and tops on covered faces, a search twice as long from another seed found one lower by over 0.1 eV for 29 (18%), by 1.12 eV at most, and only a higher one for 25. It found one for 1 of the 2 that had none.", "In 14 random cases with no spin in the narrower cells, VASP's r²SCAN+rVV10 gave the saddles' heights over their two ends within 0.008 eV of this program's on average (1.0% of their mean size), and 0.04 eV at worst."], "search": "The learned potential PET-MAD relaxed 73 starts, and then 32 changes to the lowest. Some were set aside, as a spectator broke up (10 starts). Another learned potential relaxed the lowest again. DFT relaxed 4 of the proposed structures.", "reaction": "2 CH4(g) + H2O(g) → CH3CH2O* + 2.5 H2(g)", "its_energy_eV": {"covered": {"rev-vdW-DF2": 0.89, "r²SCAN+rVV10": 0.95, "optB88-vdW": 0.76, "RPBE": 2.11, "range": "1.35 eV, 115% of their mean size (0.19 eV without RPBE)", "signs": "agree"}, "clean": {"rev-vdW-DF2": 0.7, "r²SCAN+rVV10": 0.72, "optB88-vdW": 0.62, "RPBE": 1.83}}, "rise_from_the_clean_face_eV": {"rev-vdW-DF2": 0.18, "r²SCAN+rVV10": 0.23, "optB88-vdW": 0.13, "RPBE": 0.27, "range": "0.14 eV, 69% of their mean size (0.10 eV without RPBE)", "signs": "agree"}, "in_rev-vdW-DF2": {"bonded": "O to 3 Ru", "bonded_on_the_clean_face": "O to 3 Ru", "bonds_to_the_slab_Å": {"O8–Ru(s)": [2.18, 2.18, 2.18]}, "own_bonds_Å": {"C1–H2": 1.1, "C1–H3": 1.1, "C1–H4": 1.1, "C1–C5": 1.52, "C5–H6": 1.11, "C5–H7": 1.1, "C5–O8": 1.43}, "bader_charge_e": -0.52, "bader_charges_e": {"C1": 0.02, "H2": 0.01, "H3": -0.0, "H4": -0.0, "C5": 0.5, "H6": -0.0, "H7": 0.01, "O8": -1.05}, "work_function_eV": {"the_layer_alone": 3.68, "with_it": 3.48}, "wavenumbers_cm-1": "50 74 107 185 218 282 305 482 790 869 1010 1071 1122 1243 1320 1346 1418 1428 1445 2885 2922 2927 2993 3001", "to_the_nearest_spectators_Å": ["H4–H(l) 2.51", "H6–H(l) 2.54", "H6–H(l) 2.63"], "structure_Å": "C1 0.00 0.00 3.37; H2 0.84 0.62 3.01; H3 0.00 -0.01 4.47; H4 -0.94 0.46 3.02; C5 0.13 -1.41 2.83; H6 -0.72 -2.04 3.17; H7 1.07 -1.89 3.17; O8 0.12 -1.41 1.41; Ru(s) 0.15 -2.94 -0.15; Ru(s) -1.20 -0.63 -0.14; Ru(s) 1.47 -0.62 -0.11; H(l) -1.13 2.89 2.44; H(l) -2.99 -1.20 2.41; H(l) -2.55 -3.91 2.92"}, "notes": ["Some of the clean face's values are from a cell of another width."], "run_times": ["a search for a fragment's layers with the learned potential PET-MAD (226 atoms): 4,389 s on 16 vCPUs (AMD EPYC).", "anneals by molecular dynamics, and relaxations with a learned potential, and not DFT (142 atoms): 111 s on one shared H100.", "relaxations with a learned potential, and not DFT, 2 runs (142 to 150 atoms): 1 to 2 s each on one shared H100.", "rev-vdW-DF2 relaxation of a slab in our DFT code, 8 runs (142 to 150 atoms): 220 to 581 s each on 16 vCPUs (AMD EPYC, Intel Xeon).", "rev-vdW-DF2 single point on a slab in our DFT code, with a search for lower electronic states, 3 runs (142 to 150 atoms): 130 to 2,032 s each on 16 vCPUs (AMD EPYC, Intel Xeon).", "a search for a fragment's poses with the learned potential PET-MAD (108 atoms): 538 s on 16 vCPUs (AMD EPYC).", "a search for a fragment's poses among spectators with the learned potential PET-MAD (150 atoms): 486 s on 16 vCPUs (AMD EPYC).", "r²SCAN+rVV10 single point on a slab in our DFT code, with a search for lower electronic states, 2 runs (142 to 150 atoms): 298 to 415 s each on 16 vCPUs (AMD EPYC, Intel Xeon).", "optB88-vdW single point on a slab in our DFT code, with a search for lower electronic states, 2 runs (142 to 150 atoms): 106 to 182 s each on 16 vCPUs (AMD EPYC, Intel Xeon).", "RPBE single point on a slab in our DFT code, with a search for lower electronic states, 2 runs (142 to 150 atoms): 69 to 140 s each on 16 vCPUs (AMD EPYC, Intel Xeon).", "a run of our DFT code that needed more memory (150 atoms): 1,242 s on 16 vCPUs (Intel Xeon).", "rev-vdW-DF2 single point on a slab in our DFT code, with a search for lower electronic states (150 atoms): 556 s on 32 vCPUs (AMD EPYC).", "rev-vdW-DF2 force constants of an adsorbate by finite differences in our DFT code, 2 runs (150 atoms): 966 to 1,901 s each on 16 vCPUs (AMD EPYC)."]}